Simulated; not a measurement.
{"title": "an adsorbed RuCl₂ taking Cl from the terrace, and leaving as RuCl₃, on Ru(0001) with 1 Cl on the cell's terrace", "sort": "a metal adatom's uptake of a ligand, and its desorption", "process": "chemical etching, by neutral molecules or atoms in a vacuum, with no ions, light or solvent", "equation": "*RuCl₂ + *Cl → RuCl₃(g)", "notation": "A star marks an atom or group that is bound to the metal, and (g) one molecule in the gas. The adatom is written with every ligand that touches it, whether or not that also touches the terrace.", "surface": "Ru(0001), with one Ru adatom as *RuCl₂, and 1 further Cl on the terrace in each cell (1.0 per nm²). A learned potential relaxed 240 arrangements, and DFT 3 of the lowest that have just those ligands on the adatom, a further Cl near it and a whole terrace. The lowest that kept those ligands and the terrace in DFT is used, and another form may be lower.", "series": [{"series": "A metal's adatom takes a ligand from the terrace and desorbs (the element that it takes: Cl; the atoms of that element that it already has: 2; its other ligands, which are O atoms: 0; the atoms of that element on the cell's terrace: 1)", "what_changes": "the metal and its face", "here": "Ru on Ru(0001)"}, {"series": "A metal's adatom takes a ligand from the terrace and desorbs (the metal and its face: Ru on Ru(0001); the atoms of that element that it already has: 2; its other ligands, which are O atoms: 0; the atoms of that element on the cell's terrace: 1)", "what_changes": "the element that it takes", "here": "Cl"}, {"series": "A metal's adatom takes a ligand from the terrace and desorbs (the metal and its face: Ru on Ru(0001); the element that it takes: Cl; its other ligands, which are O atoms: 0; the atoms of that element on the cell's terrace: 1)", "what_changes": "the atoms of that element that it already has", "here": 2}, {"series": "A metal's adatom takes a ligand from the terrace and desorbs (the metal and its face: Ru on Ru(0001); the element that it takes: Cl; the atoms of that element that it already has: 2; the atoms of that element on the cell's terrace: 1)", "what_changes": "its other ligands, which are O atoms", "here": 0}, {"series": "A metal's adatom takes a ligand from the terrace and desorbs (the metal and its face: Ru on Ru(0001); the element that it takes: Cl; the atoms of that element that it already has: 2; its other ligands, which are O atoms: 0)", "what_changes": "the atoms of that element on the cell's terrace", "here": 1}], "method": {"slab": "The slab was cut from the bulk crystal, with 4 atomic layers. The lowest 2 are held at the bulk's places. For this record DFT relaxed all but the 32 held atoms of the slab's 68 (Ru₆₅Cl₃), in a periodic cell of 10.79 by 10.79 Å at 120° (1.01 nm²) that is 22.5 Å high.", "dft": "Plane-wave PAW DFT, with a cutoff of 510 eV (around which the plane waves fade out), a 3×3 mesh of k-points shifted from Γ by 0.5 and 0.5 of a step, Gaussian smearing of 0.2 eV and a dipole correction. Each gas is one molecule in a box, at the same cutoff. Structures were converged on r²SCAN+rVV10's own forces, to 0.03 eV/Å unless a doubt says otherwise, by our optimiser, in which a learned potential only chooses the next point. Each energy is then a single point with a search for lower electronic states, magnetic ones included. The values in rev-vdW-DF2 and RPBE are such single points on r²SCAN+rVV10's structures, and not those methods' own minima or saddles. RPBE has no dispersion term, so can put a state that dispersion binds, as it does a large adsorbed molecule, far too high.", "search": "Paths were searched with the potential PET-MAD (PET-MAD-S 1.6, learned from r²SCAN without spin), with D3(BJ) added. From 2 choices of reacting atoms it relaxed 94 poses with the bonds half made, tried to climb from 2 of them to saddles, and drove the bonds from 10 other starts, and found 12 paths, repeats included. The choices were of these sorts: with Cl pulled along the terrace; with Cl pulled off the terrace. One of the lowest paths was then tried in DFT. Each saddle has a negative curvature in DFT, and was followed down on both sides. A lower path, or another reaction altogether, may exist. Beside those counts, a second search from 20 new starts, with another learned potential, offered DFT one further path. The path that is given came from it.", "zero_point_terms": "They are harmonic, from the vibrations of 9 atoms at and around the reacting bonds, with all the others held.", "warnings": "The optimiser's points go through the program's interface for dynamics, which can warn of a trajectory's energy whenever the search jumps to an unrelated structure. A real change of electronic state at a given structure shows against its single point, and is then listed as a doubt."}, "known_errors": ["This sort of step hasn't been checked against measurements. In a related check of 14 measured bonds of H, O, Cl and I atoms to metals, r²SCAN+rVV10 overbound by a mean 12% (28% in the four with a halogen), where RPBE erred by 5%.", "In 25 such steps whose site and path were searched again, from other seeds and harder, the barrier moved by a mean 0.09 eV (16%). It fell by 0.1 to 0.2 eV in four, and rose by 0.1 to 0.5 eV in six. ", "Energies are electronic ones, extrapolated to no smearing, with no zero-point, thermal or entropy terms and no spin–orbit coupling. They hold for this slab and coverage, and the slab's size wasn't varied for this case.", "The adatom stands for one that a step edge, an ion or earlier etching has supplied, and the cost of making it isn't included. Real metals often etch through a thicker reacted layer, or as dimers and trimers, which weren't calculated."], "doubts": ["The leaving molecule has an open shell, for which semilocal DFT without spin–orbit coupling is less sure. That bears only on the energies to the gas.", "Some of these results are doubtful; see the notes after them."], "reacting_bonds": {"mechanism_searched": "The adatom binds one more Cl, which may also stay bound to the terrace. The path ends at the adsorbed RuCl₃, if that has a minimum, and the desorption is then given only as an energy.", "bonds_to_form": ["Ru65–Cl68"], "bonds_free_to_break_or_stay": ["Ru63–Cl68", "Ru62–Cl68", "Ru51–Cl68"]}, "outcome": "One saddle was found on the path. After that the atoms had to be dragged into the product's bonding, and fell out of it when they were let go, so the path's end is no minimum. The path's end lies 5.00 eV above the saddle, so the whole step needs more than its barrier. The step's largest rise is from the surface before the step to the products apart.", "values": [{"quantity": "barrier, for a part of the step", "definition": "The energy of the saddle less that of the surface before the step.", "eV": {"r²SCAN+rVV10": 0.71, "rev-vdW-DF2": 0.69, "RPBE": 0.7}, "agreement": "The slab's 2 methods with dispersion span 0.02 eV, or 3% of r²SCAN+rVV10's value.", "zero_point_term_to_add_eV": {"r²SCAN+rVV10": -0.03}}, {"quantity": "largest rise", "definition": "Each method's own largest rise from one state to a later one, between the reactants and the products, among the states that it calculated. In r²SCAN+rVV10 it's from the surface before the step to the products apart.", "eV": {"r²SCAN+rVV10": 6.23, "rev-vdW-DF2": 6.1, "RPBE": 4.11}, "agreement": "The slab's 2 methods with dispersion span 0.13 eV, or 2% of r²SCAN+rVV10's value.", "zero_point_term_to_add_eV": {"r²SCAN+rVV10": -0.05}}, {"quantity": "reaction energy", "definition": "The energy of the products apart less that of the surface before the step. It's negative where the step releases energy. The surface after was relaxed from this path's end, and may not be in its lowest form.", "eV": {"r²SCAN+rVV10": 6.23, "rev-vdW-DF2": 6.1, "RPBE": 4.11}, "agreement": "The slab's 2 methods with dispersion agree on the sign, and span 0.13 eV, or 2% of r²SCAN+rVV10's value. RPBE, without dispersion, has the same sign as r²SCAN+rVV10.", "zero_point_term_to_add_eV": {"r²SCAN+rVV10": -0.05}}, {"quantity": "reaction energy to the lowest adsorbed product found", "definition": "The energy of the lowest adsorbed product of a separate search, to which no path was calculated, less that of the surface before the step. In it the adatom is on 3 terrace atoms, and has Cl at 2.27 Å (clear of the terrace), Cl at 2.39 Å (on 2 terrace atoms) and Cl at 2.40 Å (on 2 terrace atoms).", "eV": {"r²SCAN+rVV10": 1.1, "rev-vdW-DF2": 1.02, "RPBE": 0.87}, "agreement": "The slab's 2 methods with dispersion agree on the sign, and span 0.08 eV, or 7% of r²SCAN+rVV10's value. RPBE, without dispersion, has the same sign as r²SCAN+rVV10."}, {"quantity": "desorption energy from the lowest adsorbed product found", "definition": "The energy of the products apart less that of this adsorbed product. No barrier to it was searched for.", "eV": {"r²SCAN+rVV10": 5.12, "rev-vdW-DF2": 5.08, "RPBE": 3.25}, "agreement": "The slab's 2 methods with dispersion agree on the sign, and span 0.04 eV, or 1% of r²SCAN+rVV10's value. RPBE, without dispersion, has the same sign as r²SCAN+rVV10."}], "notes": ["Where two minima follow each other on the path, the saddle between them wasn't located. They can differ in conformation or in bonding.", "No rate is given, since the barrier or the vibrations that were calculated don't support one.", "In rev-vdW-DF2 the atoms' moments differ much from r²SCAN+rVV10's in the saddle.", "In RPBE the atoms' moments differ much from r²SCAN+rVV10's in the saddle."], "states": {"about": "All of these are r²SCAN+rVV10's, unless a key names another method. An atom's number is its place in the cell, and a bonded neighbour is any atom within about 1.3 times the sum of the covalent radii, which at a saddle can be a mere contact. Energies count from the surface before the step, with any arriving gas far away. An imaginary wavenumber is from DFT's curvature along a direction that the optimiser's model gave, so its size is a lower limit. Atoms' moments are Hirshfeld's. Where a molecule has no bound empty level, its LUMO is a state of its box. A d band's centre is taken from 10 eV below the Fermi level to 5 eV above. The dipole is the whole cell's, and is positive where its positive end is on top.", "in_order": [{"state": "the surface before the step", "is": "a minimum", "energy_eV": 0.0, "lengths_Å": {"Ru65–Cl68": 4.74, "Ru63–Cl68": 2.49, "Ru62–Cl68": 2.49, "Ru51–Cl68": 2.44}, "bonded_neighbours_Å": {"Ru51": "Cl68 2.44, 9 Ru at 2.56 to 2.76", "Ru62": "Cl68 2.49, 9 Ru at 2.58 to 2.72", "Ru63": "Cl68 2.49, 9 Ru at 2.56 to 2.75", "Ru65": "Cl66 2.30, Cl67 2.32, Ru54 2.33, Ru59 2.35, Ru58 2.89, Ru55 3.00", "Cl68": "Ru51 2.44, Ru63 2.49, Ru62 2.49"}, "bader_charges_e": {"Ru51": 0.1, "Ru62": 0.09, "Ru63": 0.1, "Ru65": 0.4, "Cl68": -0.47}, "work_function_eV": 5.01, "d_band_centres_from_the_fermi_level_eV": {"Ru51": -1.81, "Ru62": -1.78, "Ru63": -1.78, "Ru65": -1.74}, "dipole_e_Å": 0.07}, {"state": "the path's start", "is": "a minimum", "energy_eV": 0.0, "lengths_Å": {"Ru65–Cl68": 4.74, "Ru63–Cl68": 2.49, "Ru62–Cl68": 2.49, "Ru51–Cl68": 2.44}}, {"state": "the saddle", "is": "a saddle", "energy_eV": 0.71, "lengths_Å": {"Ru65–Cl68": 3.35, "Ru63–Cl68": 2.46, "Ru62–Cl68": 2.45, "Ru51–Cl68": 3.55}, "angles_deg": {"Ru63–Cl68–Ru65": 89, "Ru62–Cl68–Ru65": 116, "Ru51–Cl68–Ru65": 138}, "imaginary_wavenumber_per_cm": 38, "bonded_neighbours_Å": {"Ru51": "9 Ru at 2.54 to 2.73", "Ru62": "Cl68 2.45, 9 Ru at 2.58 to 2.73", "Ru63": "Cl68 2.46, 9 Ru at 2.57 to 2.72", "Ru65": "Ru54 2.28, Ru59 2.69, Ru58 2.72, Cl67 2.35, Cl66 2.38", "Cl68": "Ru62 2.45, Ru63 2.46, Ru58 2.56"}, "bader_charges_e": {"Ru51": -0.02, "Ru62": 0.07, "Ru63": 0.09, "Ru65": 0.42, "Cl68": -0.49}, "moments_muB": {"cell": 1.82, "Ru51": -0.01, "Ru62": -0.03, "Ru63": 0.04, "Ru65": 1.28, "Cl68": 0.01}, "work_function_eV": 4.92, "dipole_e_Å": 0.13, "other_bonds_since_the_reactants": "Ru53–Cl66 and Ru58–Cl68 formed, and Ru58–Cl66 parted"}, {"state": "intermediate 1", "is": "a minimum", "energy_eV": 0.03, "lengths_Å": {"Ru65–Cl68": 4.32, "Ru63–Cl68": 2.49, "Ru62–Cl68": 2.49, "Ru51–Cl68": 2.47}, "other_bonds_since_the_reactants": "Ru53–Ru65, Ru53–Cl66 and Ru59–Cl67 formed, and Ru55–Ru65, Ru55–Cl67, Ru58–Cl66 and Ru59–Ru65 parted"}, {"state": "the path's end", "is": "no minimum, but the point to which the atoms were dragged", "energy_eV": 5.71, "lengths_Å": {"Ru65–Cl68": 2.2, "Ru63–Cl68": 4.51, "Ru62–Cl68": 4.38, "Ru51–Cl68": 5.35}, "other_bonds_since_the_reactants": "Ru54–Ru65, Ru55–Ru65, Ru55–Cl67, Ru58–Ru65, Ru58–Cl66 and Ru59–Ru65 parted"}, {"state": "the surface after the step", "is": "a minimum", "bonded_neighbours_Å": {"Ru51": "9 Ru at 2.57 to 2.70", "Ru62": "9 Ru at 2.57 to 2.70", "Ru63": "9 Ru at 2.57 to 2.70"}, "bader_charges_e": {"Ru51": -0.06, "Ru62": -0.06, "Ru63": -0.06}, "work_function_eV": 5.15, "dipole_e_Å": 0.02}, {"state": "the leaving gas", "is": "a molecule of RuCl₃", "lengths_Å": {"Ru65–Cl68": 2.17}, "bonded_neighbours_Å": {"Ru65": "Cl68 2.17, Cl66 2.21, Cl67 2.21", "Cl68": "Ru65 2.17"}, "bader_charges_e": {"Ru65": 1.16, "Cl68": -0.32}, "moments_muB": {"molecule": 3.0, "Ru65": 2.24, "Cl68": 0.26, "Cl66": 0.25, "Cl67": 0.25}, "homo_lumo_gap_eV": {"r²SCAN+rVV10": 1.28}}]}, "structures": {"about": "Positions in Å of the reacting groups and the atoms that hold them, with the vacuum along +z. The minima and saddles are r²SCAN+rVV10's. The slab is periodic in its plane, so two bonded atoms may be printed a cell apart.", "the path's start": "Ru51 9.42 5.47 12.30; Ru53 4.04 0.74 12.29; Ru54 2.57 3.00 12.34; Ru55 1.33 5.47 12.38; Ru58 5.41 3.08 12.39; Ru59 4.08 5.62 12.36; Ru62 8.10 3.12 12.31; Ru63 6.77 5.47 12.30; Ru65 3.42 4.23 14.13; Cl66 5.23 2.98 14.80; Cl67 1.50 5.33 14.82; Cl68 8.13 4.71 14.23", "the saddle": "Ru51 9.46 5.47 12.28; Ru53 4.06 0.78 12.34; Ru54 2.56 3.05 12.31; Ru55 1.34 5.48 12.34; Ru58 5.46 3.12 12.37; Ru59 4.06 5.52 12.34; Ru62 8.09 3.11 12.31; Ru63 6.78 5.49 12.32; Ru65 3.59 3.69 14.25; Cl66 4.29 1.46 14.70; Cl67 2.08 5.44 14.69; Cl68 6.92 3.99 14.28", "the surface after the step": "Ru51 -1.35 5.45 12.30; Ru53 -1.35 10.12 12.30; Ru54 2.69 3.12 12.30; Ru55 1.35 5.45 12.30; Ru58 -5.40 3.12 12.30; Ru59 4.04 5.45 12.30; Ru62 -2.70 3.11 12.30; Ru63 -4.05 5.45 12.30"}, "notes_on_the_results": {"doubts": ["At the saddle none of the step's own bonds is clearly forming or breaking: each is either well beyond a bond's length or little changed by the unstable mode, in which Cl67 moves most. So it's either a very loose saddle or that of another motion on the way, such as a group's turning. Values that rest on it are this path's, and a better path may lie lower."]}, "run_times": ["search for an adatom's site with the learned potential PET-MAD and D3(BJ), 2 runs (68 atoms): 733 to 825 s each on 16 vCPUs (AMD EPYC).", "r²SCAN+rVV10 relaxation, with the learned potential PET-MAD choosing the steps, 8 runs (64 to 68 atoms): 111 to 416 s each on 16 vCPUs (AMD EPYC, Intel Xeon).", "r²SCAN+rVV10 single point, with a search for lower electronic states, 16 runs (64 to 68 atoms): 364 to 1,391 s each on 16 vCPUs (AMD EPYC, Intel Xeon).", "r²SCAN+rVV10 relaxations of a molecule in the DFT code, from several shapes and spins (4 atoms): 2,438 s on 8 vCPUs (AMD EPYC).", "search for the step's paths with the learned potential PET-MAD and D3(BJ) (68 atoms): 811 s on 16 vCPUs (AMD EPYC).", "starts for a second search with the learned potential PET-MAD and D3(BJ) (68 atoms): 513 s on 8 vCPUs (AMD EPYC).", "searches for saddles and their ends with a learned potential, and not DFT (68 atoms): 65 s on one shared H100.", "single points on a second search's paths with the learned potential PET-MAD and D3(BJ) (68 atoms): 60 s on 4 vCPUs (AMD EPYC).", "r²SCAN+rVV10 search for saddles and their ends in the DFT code, with the learned potential PET-MAD choosing the steps, 2 runs (68 atoms): 3,693 to 8,718 s each on 16 vCPUs (AMD EPYC).", "r²SCAN+rVV10 relaxation of a molecule in the DFT code, with the learned potential PET-MAD choosing the steps, 3 runs (4 atoms): 105 to 169 s each on 8 vCPUs (AMD EPYC).", "r²SCAN+rVV10 single point of a molecule in the DFT code, with a search for lower electronic states, 2 runs (4 atoms): 47 to 54 s each on 8 vCPUs (AMD EPYC, Intel Xeon).", "rev-vdW-DF2 single point of a molecule in the DFT code, with a search for lower electronic states (4 atoms): 31 s on 8 vCPUs (AMD EPYC).", "RPBE single point of a molecule in the DFT code, with a search for lower electronic states (4 atoms): 25 s on 8 vCPUs (AMD EPYC).", "rev-vdW-DF2 single point, with a search for lower electronic states, 2 runs (68 atoms): 218 to 405 s each on 16 vCPUs (AMD EPYC, Intel Xeon).", "RPBE single point, with a search for lower electronic states, 2 runs (68 atoms): 192 to 239 s each on 16 vCPUs (AMD EPYC).", "rev-vdW-DF2 single points on 2 structures in the DFT code, with a search for lower electronic states (68 atoms): 795 s on 16 vCPUs (Intel Xeon).", "RPBE single points on 2 structures in the DFT code, with a search for lower electronic states (68 atoms): 384 s on 16 vCPUs (AMD EPYC).", "r²SCAN+rVV10 force constants by finite differences in the DFT code, 3 runs (64 to 68 atoms): 577 to 2,510 s each on 16 vCPUs (AMD EPYC).", "r²SCAN+rVV10 force constants by finite differences in the DFT code (4 atoms): 166 s on 8 vCPUs (AMD EPYC)."]}